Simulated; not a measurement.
{"formula": "Nb0.75V0.25As2", "space_group": "C2/m", "property": "random alloy", "of": {"alloy": "Nb1-xVxAs2", "x": 0.25}, "method": {"name": "r²SCAN on a special quasirandom cell of 60 atoms, at 0 K and without the entropy of mixing", "program": "The DFT code, and icet 4.0 for the arrangement", "known_error": "We have no test on such alloys, and in our tests on eight alloys of two metals, the mixing energy missed the measured or fitted one by 17 meV per atom on average, and by 48 in Cu–Au."}, "notes": ["Neither end member was found to have moments, and the cell was calculated without spin.", "The formation energy is relative to bcc Nb, bcc V and black As (not its usual form)."], "values": {"mixing_energy_meV_per_atom": 14.1, "interaction_parameter_eV_per_shared_site": 0.226, "formation_energy_eV_per_atom": -0.55, "density_g_per_cm3": 7.26, "volume_Å3_per_atom": 17.7, "volume_above_vegards_law_percent": 0.3}, "structure": {"cell": {"a": 9.3, "b": 3.384, "c": 7.758, "beta": 119.56}, "sites": [[{"Nb": 0.75, "V": 0.25}, "4i", 0.1567, 0, 0.1962], ["As", "4i", 0.1421, 0, 0.5298], ["As", "4i", 0.4048, 0, 0.1047]], "relaxed_in": "r²SCAN", "starting_structure": "one between the relaxed NbAs2 and VAs2, both begun in the structure of NbAs2, which is a measured one from the Crystallography Open Database"}, "ground_state": {"method": "r²SCAN", "program": "dft", "energy_above_hull_meV_per_atom": 16}, "notes_on_the_results": {"notes": ["The mixing energy takes the end members on the cell's own k-points, and would be 14.1 meV per atom with them on their usual meshes. In our tests on small cells of metals, the k-points left errors of up to 4 meV per atom in the mixing energy.", "The structure is the supercell's average, in NbAs2's symmetry, and the atoms lie up to 0.08 Å from its sites. A learned potential took the relaxation's first steps, and DFT finished it."]}, "run_times": {"this_property": ["r²SCAN single point, 5 runs (6 atoms): from 8 s (100 k-points, spin-polarised) to 16 s (810 k-points) on 4 vCPUs (AMD EPYC), summing to 52 s.", "r²SCAN relaxation (6 atoms, 180 k-points, 6 steps): 11 s on 4 vCPUs (AMD EPYC).", "r²SCAN relaxation (6 atoms, 384 k-points, 6 steps): 8 s on 16 vCPUs (AMD EPYC).", "r²SCAN single point with band energies, 2 runs (6 atoms, 432 k-points): 8 s (bands at 516 k-points) and 67 s (bands at 1,894 k-points) on 16 vCPUs (AMD EPYC).", "r²SCAN single point with band energies, 2 runs (6 atoms, 432 k-points): 12 s (bands at 30 k-points) and 13 s (bands at 37 k-points) on 4 vCPUs (AMD EPYC).", "The learned potential PET-OMat, first guess at the structure, which DFT may not use (6 atoms): 5 s on 4 vCPUs (AMD EPYC).", "r²SCAN single point, 5 runs (6 atoms): from 6 s (384 k-points, light settings) to 13 s (960 k-points) on 4 vCPUs (AMD EPYC), summing to 44 s.", "r²SCAN single point, 3 runs: from 14 s (6 atoms, 1,000 k-points) to 3.2 min (60 atoms, 100 k-points) on 16 vCPUs (AMD EPYC), summing to 3.7 min.", "r²SCAN relaxation, 2 runs (6 steps): 9 s (6 atoms, 400 k-points) and 3.0 min (60 atoms, 48 k-points) on 16 vCPUs.", "r²SCAN single point with band energies, 2 runs (6 atoms, 480 k-points): 10 s (bands at 619 k-points) and 31 s (bands at 2,122 k-points) on 16 vCPUs (Intel Xeon).", "r²SCAN single point with band energies, 2 runs (6 atoms, 480 k-points): 6 s (bands at 9 k-points) and 7 s (bands at 24 k-points) on 4 vCPUs (AMD EPYC).", "The learned potential PET-MAD, relaxations of the shaken end members, with the choice of their supercell, 2 runs: 18 s (60 atoms) and 33 s (120 atoms) on 4 vCPUs (AMD EPYC).", "HSE06 single point with band energies, 2 runs (6 atoms, bands at 6 k-points): 23 s (180 k-points) and 24 s (144 k-points) on 16 vCPUs (Intel Xeon).", "icet and the learned potential PET-MAD, search for a special quasirandom structure, and its relaxation to start DFT from (60 atoms): 20 s on 4 vCPUs (AMD EPYC).", "Together these used 2.9 vCPU-hours.", "Its runs, timed or not, include those on its pure end members."]}}